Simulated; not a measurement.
{"film": "amorphous In–Zn oxide (In:Zn = 1:2)", "defect": "one added H", "series": "Added H atoms in amorphous In–Zn oxide (In:Zn = 1:2), from site to site", "method": "Plane-wave PAW DFT in our DFT code, at the one k-point (¼, ¼, ¼) and at the film's own fixed lattice. r²SCAN found the structures, with the middle of a smooth cutoff at 330 eV in the searches and then at 540 eV. HSE06, DD-PBE0 and HISS are single points at those structures, at 510 eV. DD-PBE0 has 1/ε∞ = 0.249 of exact exchange, by the film's calculated ε∞, and HISS is a double range-separated hybrid. An even number of electrons was relaxed without spin, and then tested for a lower magnetic state in r²SCAN, but in the hybrids only at saddles with a narrow gap. \"HSE06, relaxed\" is no single point, but has each structure converged again in HSE06. At each charge DFT relaxed starting structures about the site, and for a full shell that stayed there a learned potential proposed more. The lowest form at the site was taken, which needn't be the lowest in the cell. Where hops were searched, it then settled, step by step, into any lower minimum that it reaches with its electrons kept, either over less than 0.2 eV or, if that minimum is no hop away, by a way no higher than its lowest hop. Values are for the settled form unless they say otherwise. H was searched throughout one sphere, of radius 3.5 Å about an O, so its forms lie at different places. At +1 it's a hydroxyl. At −1 it was searched as H⁻ on metal, and separately as a hydroxyl beside two electrons that metals trap within 4.2 Å of the H, and a level takes the lower of those in each method unless it says otherwise. That second search mostly began by drawing two metals together as the O between them made way. It had no learned potential, hops or settling, so how fast its form arises is unknown, and charge 0 wasn't started from it. A hop moves an O or H by over 1.5 Å to another site, or changes what an H is bonded to. It keeps any trapped electrons at every minimum and saddle on its way, and in r²SCAN has a barrier back of at least 0.15 eV. Its barrier is r²SCAN's highest saddle over the start, with no zero-point energy or correction for images. Where it has several, those within 0.1 eV of that one were tested too, and some lower ones, as where its prefactor is large. Its rate adds the waiting time over any of them that lengthens the wait by a quarter or more in some method. An untested one may still be the slowest. A rate is along that one way, and counts no time in any minimum but the start. A hop's end may fall further. A single hop may be undone, so these aren't the activation energies of diffusion. Climbing-image nudged elastic bands (NEBs) ran towards the likeliest neighbouring minima. A saddle was sought at each hump, and any that converged was relaxed down both sides, until saddles, or NEBs with no hump, joined the two ends, or a few rounds had run. The lowest hops found are given, with each sort of end in turn. Rates are from harmonic transition-state theory with quantum modes and no thermal expansion, times Skodje and Truhlar's tunnelling factor for a parabolic barrier. A prefactor is one saddle's rate divided by exp(−barrier/kT), so it includes the zero-point energy, which the barrier leaves out. Every method's rate has r²SCAN's prefactor, in which any other mode within 15 cm⁻¹ of zero counts as 15. The modes are the whole cell's, at the lower cutoff. Structures and charges are r²SCAN's. In, Ga and Zn count as bonded to O within 2.65, 2.35 and 2.5 Å, and to H within 2.45, 2.2 and 2.25. A bond to O is broken or made if it passes that by 0.15 Å on both sides. Coordinates are in Å from the O, the vacant site, the H or the middle of two H.", "film's_making": "The film is modelled by 7 cubic, periodic and stoichiometric cells of 156 atoms, with no surface and no hydrogen of their own. A learned potential cooled each from a melt, at 10 K/ps from 1,900 to 700 K, at no pressure. 1 more of this film's cells was dropped for beginning to crystallise. r²SCAN relaxed the cells to zero pressure, though a cube keeps a shear stress of about 1 GPa, and aged them: it put a vacancy (neutral, and +2) or a proton at each O, or a hydride beside each metal atom, relaxed, undid that and relaxed again, and kept any form that was over 0.04 eV lower with no O–O or metal–metal bond. A wider search can still find lower ones. A sputtered or ALD film isn't made so, and its structure may differ.", "known_errors": "At 34 sites r²SCAN's search was repeated with twice the effort and another seed. Of their 50 lowest barriers, 37 stayed within 0.05 eV. The rest moved by a median of 24%, and three several-fold, mostly as the defect began in another form. At the full cutoff and with opposite finite differences, 12 hops' r²SCAN prefactors moved by 0.08 of a decade (root mean square; 20%), but the harmonic approximation itself wasn't tested. Converged again in cells eight times as large, in r²SCAN at the lower cutoff, 61 barriers moved by 0.10 eV (root mean square; 12% of their mean), and most where the defect rearranges the film widely. Nine more had saddles whose filled level lay over r²SCAN's conduction edge or within 0.3 eV of it, and at least four of those ionised. Even with their electrons kept at the defect, the nine fell by 25% on average (17% in HSE06 at those structures), and two by over 75%. At the same structures, 31 r²SCAN barriers differed in VASP by 0.05 eV (root mean square; 6%). Against the RPA at the same structures, 36 barriers of defects with H were on average 12% lower in r²SCAN, and 7 to 8% in HSE06 and DD-PBE0, while HISS's scattered by 12%. For 24 of bare vacancies, the root mean square difference was 5% in HSE06 and DD-PBE0, 10% in r²SCAN and 14% in HISS. ", "lab_check": "We found no measurement of single hops in a film, or of H⁻'s, so only H⁺'s long-range diffusion was tested. For H⁺ in crystalline In₂O₃, HSE06's diffusivity at 450 °C was 6 times the measured one, within our bar of 30 times, but its activation energy was 44% (0.21 eV) too high, which misses our bar of 25%. In amorphous InGaZnO₄, HSE06's diffusivity (a geometric mean of eight cells) was off from four measured ones by a factor of 12 (from the logarithms' root mean square), within the bar of 30, being about 12 times too low at 100 °C and 19 times too high at 400. Its activation energy was 54% (0.44 eV) over the slope through those four, which misses the bar of 25%, and the other methods' were 46 to 68% over. The search was widened after the first comparison, in which HSE06 had a factor of 14 and 61%. The four are from one study, by way of a later paper's figure, of films rich in H whose ratio we took to be 1:1:1, and don't lie on one line: deuterium's slope up to 200 °C is 0.89 eV, and H's from 300 °C is 1.29. In crystalline ZnO, where we set no bar as measured slopes disagree, HSE06's diffusivity at 300 °C was about 85 times two measured ones, which traps may lower. Models of films' anneals and transistors' drift that were built on like calculations have missed their tests against measurements.", "cell": {"atoms": "In24 Zn48 O84", "side_Å": 12.48, "film's_density_g/cm³": 6.17}, "site": "cell 5, site 127, an O that was chosen at random, apart from its cell's others", "charges": [{"charge": "+1", "start": {"hydrogen_is": "a hydroxyl", "hydrogen": [{"nearest_O_Å": 0.975, "next_O_Å": 2.12, "between_those_O_Å": 2.9, "nearest_O's_metals": "Zn at 2.09 Å (4 O), In at 2.23 Å (5 O)", "Bader_charge_e": 0.57}]}, "search": "34 relaxations at neighbouring places, 41 NEBs and 41 saddles", "hops": [{"hop": "the proton moves to another O", "saddles_on_the_way": 1, "H_moves_Å": [1.24], "film's_change": {"furthest_move": "Zn by 0.35 Å"}, "saddle": {"its_unstable_mode_moves_most": "H", "hydrogen": [{"nearest_O_Å": 1.215, "next_O_Å": 1.26, "between_those_O_Å": 2.44, "nearest_O's_metals": "Zn at 2.03 Å (4 O), In at 2.10 Å (5 O), Zn at 2.23 Å (6 O)", "Bader_charge_e": 0.6}], "atoms_within_3.5_Å_of_the_moving_H_xyz": "H 0.00 0.00 0.00; O -0.68 -0.39 -0.93; O 0.32 0.40 1.15; Zn -1.72 -0.57 1.04; Zn 2.14 1.24 0.94; Zn -0.73 -2.42 -0.90; Zn -1.32 2.45 -0.34; O -1.00 -2.54 1.09; O -2.65 1.20 0.41; In -0.70 0.26 -2.93; In 1.24 -0.29 3.04; O 1.54 0.59 -2.95; O 2.84 1.74 -0.75; O 2.91 -0.47 1.74", "imaginary_wavenumber_cm⁻¹": 1098}, "end": {"hydrogen_is": "a hydroxyl", "hydrogen": [{"nearest_O_Å": 0.978, "next_O_Å": 2.04, "between_those_O_Å": 2.82, "nearest_O's_metals": "Zn at 2.10 Å (4 O), In at 2.13 Å (5 O), Zn at 2.32 Å (6 O)", "Bader_charge_e": 0.59}]}, "end_over_the_start_eV": {"r²SCAN": 0.11, "HSE06": 0.09, "DD-PBE0": 0.09, "HISS": 0.1, "HSE06, relaxed": 0.09}, "barrier_eV": {"r²SCAN": 0.37, "HSE06": 0.4, "DD-PBE0": 0.4, "HISS": 0.5, "HSE06, relaxed": 0.4}, "barrier's_range_across_methods": {"eV": 0.13, "percent_of_their_mean": 31}, "zero-point_change_eV": -0.14, "rates": {"100 °C": {"prefactor_THz": 800.0, "log10_of_the_rate_per_second": {"r²SCAN": 9.8, "HSE06": 9.6, "DD-PBE0": 9.5, "HISS": 8.1, "HSE06, relaxed": 9.6}, "range_in_decades": 1.7, "H's_rate_over_D's": 5.5}, "250 °C": {"prefactor_THz": 180.0, "log10_of_the_rate_per_second": {"r²SCAN": 10.7, "HSE06": 10.4, "DD-PBE0": 10.4, "HISS": 9.4, "HSE06, relaxed": 10.4}, "range_in_decades": 1.2, "H's_rate_over_D's": 3.3}, "400 °C": {"prefactor_THz": 87.0, "log10_of_the_rate_per_second": {"r²SCAN": 11.1, "HSE06": 11.0, "DD-PBE0": 10.9, "HISS": 10.2, "HSE06, relaxed": 11.0}, "range_in_decades": 0.9, "H's_rate_over_D's": 2.6}}}, {"hop": "the proton moves to another O", "saddles_on_the_way": 2, "H_moves_Å": [3.24], "film's_change": {"furthest_move": "Zn by 1.12 Å", "move_over_0.5_Å": "3 Zn", "bonds_broken": "5 Zn–O", "bonds_made": "5 Zn–O"}, "saddle": {"its_unstable_mode_moves_most": "H", "hydrogen": [{"nearest_O_Å": 1.216, "next_O_Å": 1.31, "between_those_O_Å": 2.51, "nearest_O's_metals": "Zn at 2.09 Å (5 O), Zn at 2.11 Å (4 O), Zn at 2.18 Å (4 O), Zn at 2.20 Å (4 O)", "Bader_charge_e": 0.59}], "atoms_within_3.5_Å_of_the_moving_H_xyz": "H 0.00 0.00 0.00; O -0.65 -1.00 -0.24; O 0.45 1.20 0.27; Zn -1.85 0.65 -0.68; Zn 0.22 -2.02 1.40; In 1.58 0.67 2.04; O -0.03 -0.48 2.66; Zn -1.09 2.21 1.21; Zn -0.70 -1.18 -2.44; O 1.82 -2.44 0.38; O -1.49 0.70 -2.62; O -2.64 0.98 1.44; Zn 2.25 2.26 -0.25; O 3.11 0.63 0.52; Zn 3.00 -1.10 -0.51; Zn -2.49 -2.12 0.10; O -2.03 2.60 -0.58", "imaginary_wavenumber_cm⁻¹": 1183}, "end": {"hydrogen_is": "a hydroxyl", "hydrogen": [{"nearest_O_Å": 0.978, "next_O_Å": 1.95, "between_those_O_Å": 2.91, "nearest_O's_metals": "Zn at 1.99 Å (4 O), Zn at 2.01 Å (4 O), Zn at 2.23 Å (5 O)", "Bader_charge_e": 0.58}]}, "end_over_the_start_eV": {"r²SCAN": 0.11, "HSE06": 0.15, "DD-PBE0": 0.15, "HISS": 0.19, "HSE06, relaxed": 0.13}, "barrier_eV": {"r²SCAN": 0.97, "HSE06": 1.07, "DD-PBE0": 1.07, "HISS": 1.27, "HSE06, relaxed": 1.06}, "barrier's_range_across_methods": {"eV": 0.3, "percent_of_their_mean": 28}, "zero-point_change_eV": -0.16, "rates": {"100 °C": {"prefactor_THz": 3800.0, "log10_of_the_rate_per_second": {"r²SCAN": 2.5, "HSE06": 1.2, "DD-PBE0": 1.1, "HISS": -1.6, "HSE06, relaxed": 1.2}, "range_in_decades": 4.1, "H's_rate_over_D's": 6.9}, "250 °C": {"prefactor_THz": 640.0, "log10_of_the_rate_per_second": {"r²SCAN": 5.5, "HSE06": 4.5, "DD-PBE0": 4.5, "HISS": 2.6, "HSE06, relaxed": 4.6}, "range_in_decades": 2.9, "H's_rate_over_D's": 3.5}, "400 °C": {"prefactor_THz": 280.0, "log10_of_the_rate_per_second": {"r²SCAN": 7.2, "HSE06": 6.5, "DD-PBE0": 6.4, "HISS": 4.9, "HSE06, relaxed": 6.5}, "range_in_decades": 2.2, "H's_rate_over_D's": 2.7}}}, {"hop": "the proton moves to another O", "saddles_on_the_way": 2, "H_moves_Å": [4.22], "film's_change": {"furthest_move": "Zn by 1.27 Å", "move_over_0.5_Å": "2 Zn and 1 O", "bonds_broken": "4 Zn–O", "bonds_made": "4 Zn–O"}, "saddle": {"its_unstable_mode_moves_most": "H", "hydrogen": [{"nearest_O_Å": 0.971, "next_O_Å": 2.01, "between_those_O_Å": 2.74, "nearest_O's_metals": "Zn at 2.01 Å (5 O), In at 2.31 Å (6 O), In at 2.34 Å (6 O), In at 2.35 Å (6 O)", "Bader_charge_e": 0.57}], "atoms_within_3.5_Å_of_the_moving_H_xyz": "H 0.00 0.00 0.00; O -0.59 0.70 0.34; O -0.03 -1.01 -1.74; Zn -1.87 -0.18 -0.94; O 2.03 -0.45 0.79; In 1.55 1.61 0.68; In 1.17 -2.08 -0.25; O 2.00 1.53 -1.50; In -1.20 0.81 2.57; Zn 1.80 -0.25 -2.35; O -1.61 -1.24 2.23; In -1.56 2.77 -0.15; O -0.43 -3.12 0.48; O 0.87 1.64 2.74; O 0.55 3.33 -0.18", "imaginary_wavenumber_cm⁻¹": 265}, "end": {"hydrogen_is": "a hydroxyl", "hydrogen": [{"nearest_O_Å": 1.013, "next_O_Å": 1.62, "between_those_O_Å": 2.61, "nearest_O's_metals": "Zn at 1.96 Å (4 O), In at 2.28 Å (6 O), In at 2.39 Å (6 O), In at 2.59 Å (6 O)", "Bader_charge_e": 0.6}]}, "end_over_the_start_eV": {"r²SCAN": 0.71, "HSE06": 0.76, "DD-PBE0": 0.76, "HISS": 0.9, "HSE06, relaxed": 0.74}, "barrier_eV": {"r²SCAN": 0.99, "HSE06": 1.05, "DD-PBE0": 1.05, "HISS": 1.17, "HSE06, relaxed": 1.05}, "barrier's_range_across_methods": {"eV": 0.19, "percent_of_their_mean": 18}, "zero-point_change_eV": -0.06, "rates": {"100 °C": {"prefactor_THz": 57.0, "log10_of_the_rate_per_second": {"r²SCAN": 0.4, "HSE06": -0.4, "DD-PBE0": -0.4, "HISS": -2.1, "HSE06, relaxed": -0.4}, "range_in_decades": 2.5, "H's_rate_over_D's": 1.3}, "250 °C": {"prefactor_THz": 45.0, "log10_of_the_rate_per_second": {"r²SCAN": 4.1, "HSE06": 3.5, "DD-PBE0": 3.5, "HISS": 2.3, "HSE06, relaxed": 3.5}, "range_in_decades": 1.8, "H's_rate_over_D's": 1.3}, "400 °C": {"prefactor_THz": 40.0, "log10_of_the_rate_per_second": {"r²SCAN": 6.2, "HSE06": 5.8, "DD-PBE0": 5.7, "HISS": 4.8, "HSE06, relaxed": 5.8}, "range_in_decades": 1.4, "H's_rate_over_D's": 1.3}}}], "notes": ["The search ended while the defect was still finding lower forms, so few of this one's hops were tried."]}, {"charge": "−1", "start": {"hydrogen_is": "H on metal", "hydrogen": [{"nearest_O_Å": 2.516, "its_metals": "Zn at 1.87 Å (3 O), In at 1.92 Å (5 O), Zn at 1.93 Å (4 O)", "Bader_charge_e": -0.47}]}, "search": "40 relaxations at neighbouring places, 19 NEBs and 22 saddles", "ionising": "It can give electrons to the conduction band, as it becomes a hydroxyl. In r²SCAN the lowest such way found has its top 1.20 eV over the start. That is only an upper bound, and has no rate, since the band lies well over its true edge at this k-point.", "hops": [{"hop": "H moves among the metals", "saddles_on_the_way": 1, "H_moves_Å": [2.63], "film's_change": {"furthest_move": "O by 1.04 Å", "move_over_0.5_Å": "6 O and 3 Zn", "bonds_broken": "2 In–O and 6 Zn–O", "bonds_made": "1 In–O and 3 Zn–O"}, "saddle": {"its_unstable_mode_moves_most": "H", "hydrogen": [{"nearest_O_Å": 2.51, "its_metals": "Zn at 1.65 Å (3 O), In at 2.22 Å (4 O)", "Bader_charge_e": -0.45}], "atoms_within_3.5_Å_of_the_moving_H_xyz": "H 0.00 0.00 0.00; Zn -1.13 -0.06 1.21; In -1.13 0.75 -1.76; O 1.07 1.22 -1.92; O -2.55 0.27 -0.25; Zn 2.55 0.68 -0.76; O -0.25 1.07 2.54; Zn -1.46 -2.47 0.08; O -0.74 -1.06 -2.66; O 0.19 -2.99 -0.50; Zn 1.52 1.89 2.00; O -1.57 -1.91 1.95; O 2.95 -1.12 -0.01; O 2.25 2.35 0.30; Zn 2.35 -1.55 1.77; Zn 1.01 3.10 -1.02", "imaginary_wavenumber_cm⁻¹": 44}, "end": {"hydrogen_is": "H on metal", "hydrogen": [{"nearest_O_Å": 2.598, "its_metals": "Zn at 1.68 Å (3 O), Zn at 1.79 Å (3 O)", "Bader_charge_e": -0.43}]}, "end_over_the_start_eV": {"r²SCAN": 0.49, "HSE06": 0.47, "DD-PBE0": 0.47, "HISS": 0.26, "HSE06, relaxed": 0.45}, "barrier_eV": {"r²SCAN": 0.83, "HSE06": 0.78, "DD-PBE0": 0.78, "HISS": 0.59, "HSE06, relaxed": 0.77}, "barrier's_range_across_methods": {"eV": 0.24, "percent_of_their_mean": 32}, "zero-point_change_eV": 0.08, "rates": {"100 °C": {"prefactor_THz": 0.19, "log10_of_the_rate_per_second": {"r²SCAN": 0.1, "HSE06": 0.7, "DD-PBE0": 0.8, "HISS": 3.4, "HSE06, relaxed": 0.9}, "range_in_decades": 3.3, "H's_rate_over_D's": 1.1}, "250 °C": {"prefactor_THz": 0.3, "log10_of_the_rate_per_second": {"r²SCAN": 3.5, "HSE06": 4.0, "DD-PBE0": 4.0, "HISS": 5.8, "HSE06, relaxed": 4.0}, "range_in_decades": 2.3, "H's_rate_over_D's": 1.0}, "400 °C": {"prefactor_THz": 0.36, "log10_of_the_rate_per_second": {"r²SCAN": 5.3, "HSE06": 5.7, "DD-PBE0": 5.7, "HISS": 7.2, "HSE06, relaxed": 5.8}, "range_in_decades": 1.8, "H's_rate_over_D's": 1.0}}}, {"hop": "H moves among the metals", "saddles_on_the_way": 1, "H_moves_Å": [2.47], "film's_change": {"furthest_move": "O by 1.61 Å", "move_over_0.5_Å": "7 O", "bonds_broken": "2 In–O and 6 Zn–O", "bonds_made": "4 Zn–O"}, "saddle": {"its_unstable_mode_moves_most": "H", "hydrogen": [{"nearest_O_Å": 2.414, "its_metals": "Zn at 1.66 Å (3 O), Zn at 1.96 Å (4 O)", "Bader_charge_e": -0.44}], "atoms_within_3.5_Å_of_the_moving_H_xyz": "H 0.00 0.00 0.00; Zn 1.53 -0.24 0.60; Zn -1.54 0.03 -1.21; O -0.26 -1.28 -2.03; Zn -1.15 -0.44 2.12; O 0.66 -0.07 2.37; O -2.39 -0.42 0.53; O 2.28 0.48 -1.14; In -0.46 -2.72 -0.53; O -1.00 1.81 -1.92; Zn -0.60 2.78 -0.29; O 1.80 -2.64 -0.59; In 1.90 -1.25 -2.33; O 1.22 3.19 -0.64; In 1.14 2.04 -2.58", "imaginary_wavenumber_cm⁻¹": 220}, "end": {"hydrogen_is": "H on metal", "hydrogen": [{"nearest_O_Å": 2.343, "its_metals": "Zn at 1.61 Å (3 O), Zn at 1.89 Å (4 O)", "Bader_charge_e": -0.44}]}, "end_over_the_start_eV": {"r²SCAN": 0.81, "HSE06": 0.76, "DD-PBE0": 0.76, "HISS": 0.58, "HSE06, relaxed": 0.74}, "barrier_eV": {"r²SCAN": 1.31, "HSE06": 1.21, "DD-PBE0": 1.22, "HISS": 1.01, "HSE06, relaxed": 1.2}, "barrier's_range_across_methods": {"eV": 0.3, "percent_of_their_mean": 25}, "zero-point_change_eV": 0.09, "rates": {"100 °C": {"prefactor_THz": 0.23, "log10_of_the_rate_per_second": {"HSE06": -5.0, "DD-PBE0": -5.1, "HISS": -2.3, "HSE06, relaxed": -4.8}, "range_in_decades": 2.8, "H's_rate_over_D's": 1.3}, "250 °C": {"prefactor_THz": 0.36, "log10_of_the_rate_per_second": {"HSE06": -0.1, "DD-PBE0": -0.2, "HISS": 1.8, "HSE06, relaxed": 0.0}, "range_in_decades": 2.0, "H's_rate_over_D's": 1.3}, "400 °C": {"prefactor_THz": 0.44, "log10_of_the_rate_per_second": {"HSE06": 2.6, "DD-PBE0": 2.5, "HISS": 4.1, "HSE06, relaxed": 2.7}, "range_in_decades": 1.6, "H's_rate_over_D's": 1.2}}, "notes": ["At the saddle, in r²SCAN, the highest filled level lies over the conduction edge or within 0.3 eV of it, so in a larger cell the band may take its electrons."]}]}], "note_on_the_runs": "A run of rough relaxations has up to four, with the time of all and the steps of the longest.", "run_times": ["rough r²SCAN relaxations of a search, in our DFT code, 16 runs (157 atoms): 96 to 488 s each on 8 vCPUs (AMD EPYC).", "rough r²SCAN bands, with their saddles and descents, in our DFT code, 60 runs (157 atoms): 102 to 1,959 s each on 8 vCPUs (AMD EPYC, Intel Xeon).", "rough r²SCAN relaxations of a search, in our DFT code, 4 runs (157 atoms): 299 to 728 s each on 4 vCPUs (AMD EPYC, Intel Xeon).", "r²SCAN saddle search and single point, in our DFT code, 6 runs (157 atoms): 168 to 397 s each on 8 vCPUs (AMD EPYC, Intel Xeon).", "single points in HSE06, DD-PBE0, HISS, with the search for lower states, in our DFT code, 8 runs (157 atoms): 42 to 59 s each on one H100.", "HSE06 saddle search and single point, in our DFT code, 4 runs (157 atoms): 30 to 39 s each on one H100.", "r²SCAN relaxation and single point, in our DFT code, 5 runs (157 atoms): 143 to 214 s each on 8 vCPUs (AMD EPYC, Intel Xeon).", "HSE06 relaxation and single point, in our DFT code, 4 runs (157 atoms): 25 to 30 s each on one H100.", "the whole cell's rough r²SCAN force constants, by finite differences, in our DFT code, 5 runs (157 atoms): 169 to 189 s each on one H100.", "the whole cell's rough r²SCAN force constants, by finite differences, in our DFT code, 2 runs (157 atoms): 10,844 to 11,429 s each on 4 vCPUs (AMD EPYC).", "single points in HSE06, DD-PBE0, HISS, with the search for lower states, in our DFT code, 2 runs (157 atoms): 596 to 1,609 s each on 16 vCPUs (AMD EPYC, Intel Xeon).", "HSE06 saddle search and single point, in our DFT code (157 atoms): 699 s on 16 vCPUs (AMD EPYC).", "HSE06 relaxation and single point, in our DFT code (157 atoms): 418 s on 16 vCPUs (Intel Xeon)."]}